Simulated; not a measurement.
{"formula": "Ba3Si4P6", "space_group": "P2_1/m", "property": "point defect", "of": {"defect": "Si vacancy", "site": ["Si", "2e", 0.8261, 0.25, 0.2974]}, "method": {"name": "r²SCAN supercell at one k-point, searched from several starting structures in PBEsol, corrected for its size, and set against HSE06's band edges", "program": "VASP 6.6.1, with our DFT code for the band edges and the permittivity, and pydefect 0.10.1 for the correction", "known_error": "This sort of defect wasn't checked systematically, but donors' levels deeper than 0.1 eV were 0.4 eV from measured ones on average, and anion vacancies' 0.6 eV; formation energies were 0.5 eV off for Schottky and Frenkel pairs, nearly all in halides, and a like calculation of neutral oxygen vacancies was 0.8 eV off."}, "caution": "Some of these results are doubtful; see the notes after them.", "structure": {"cell": {"a": 7.548, "b": 7.334, "c": 11.597, "beta": 99.36}, "sites": [["Ba", "2e", 0.0016, 0.25, 0.0062], ["Ba", "2e", 0.4124, 0.25, 0.6481], ["Ba", "2e", 0.9083, 0.25, 0.6371], ["Si", "2e", 0.3228, 0.25, 0.2974], ["Si", "2e", 0.8261, 0.25, 0.2974], ["Si", "4f", 0.4773, 0.5785, 0.9097], ["P", "2e", 0.1036, 0.25, 0.413], ["P", "2e", 0.6031, 0.25, 0.4133], ["P", "4f", 0.2024, 0.5022, 0.8178], ["P", "4f", 0.2936, 0.0023, 0.1822]], "relaxed_in": "r²SCAN", "starting_structure": "a measured one from the Crystallography Open Database"}, "values": {"host_band_gap_eV": 1.08, "stable_charges": null, "transition_levels": [{"charges": "+3/+2", "above_valence_band_eV": null, "below_conduction_band_eV": null}, {"charges": "+2/+1", "above_valence_band_eV": null, "below_conduction_band_eV": null}, {"charges": "+1/0", "above_valence_band_eV": 0.22, "below_conduction_band_eV": 0.86}], "formation_energy_with_fermi_level_at_valence_band_top_eV": {"+4": 1.93, "+3": 1.88, "+2": null, "+1": 2.0, "0": 2.22, "-2": 4.79}, "formation_energy_with_fermi_level_in_mid_gap_eV": null, "growth_for_these_energies": {"favours_the_defect": "most", "chemical_potentials_from_elements_at_0_K_eV": {"Si": -0.03}, "in_equilibrium_with": ["solid BaSiP₂ from Alexandria"]}, "opposite_growth": {"chemical_potentials_from_elements_at_0_K_eV": {"Si": -0.01}, "in_equilibrium_with": ["solid BaSi₂P₂ (structure by analogy)"], "adds_to_formation_energy_eV": 0.02}, "unpaired_electrons": {"+3": 1, "+2": 0, "+1": 1, "0": 0}}, "ground_state": {"method": "r²SCAN", "program": "our DFT code", "energy_above_hull_meV_per_atom": 0, "magnetic_order": "none"}, "notes_on_the_results": {"notes": ["Charges from +4 to −2 were calculated, in a supercell of 52 atoms whose images lie 10.5 Å apart. There, at one mean-value k-point, away from Γ, VASP relaxed 23 defect structures with PBEsol, and then, with r²SCAN, the best at each charge that the defect held. A relaxation stops, often at its first step in the second functional, once it is predicted to gain under 4 meV more in the first or 8 meV in the second, and that gain is counted. One that runs out of steps may have up to 50 meV left. The size correction (after Kumagai and Oba) uses a static permittivity of 15 to 92 by axis. Of three sites it is on the one that is lowest at a charge of 0, by 0.17 and 1.65 eV in PBEsol. Its other charges were started only there, and on another site its levels may differ.", "Aligned by the mean electrostatic potential, HSE06's valence-band top lies 0.29 eV below r²SCAN's, and its conduction-band bottom 0.14 eV above r²SCAN's, whose gap is 0.65 eV with the supercell's settings. Unless it is said below, a deep level stays put while those edges move, so its depth changes by that edge's shift.", "No negative state was found to be stable in the gap (though the crossing (0/−2) lies only 0.20 eV inside the conduction band).", "At a charge of 0, one P atom nearby moves 1.5 Å towards the site, and then has 2 P at 2.20 to 2.23 Å and 1 Si at 2.41 Å. At a charge of +1, with one unpaired electron and 56% of the atoms' spin on two P, one P atom nearby moves 1.7 Å towards the site, and then has 2 P at 2.20 Å and 1 Si at 2.49 Å. At a charge of +3, with one unpaired electron and 56% of the atoms' spin on two P, one P atom nearby moves 1.8 Å towards the site, and then has 2 P at 2.15 Å, while one other P atom moves 1.3 Å, and 4 atoms have between them formed 3 P–P bonds of 2.15 to 2.21 Å.", "At a charge of +4 it or the atoms near it can rearrange, but the best such structure that was found misses being stable by 0.05 eV where it comes nearest: one P atom nearby moves 1.9 Å towards the site, and then has 2 P at 2.23 Å, while 2 other P atoms move 1.1 Å, and 4 atoms have between them formed 4 P–P bonds of 2.22 to 2.25 Å.", "The following capture's numbers are only for information, and aren't settled, since the energy of one of its two charges isn't. At a charge of +3 the defect can capture an electron from the conduction-band bottom, which frees 0.85 eV. The atoms then move, by 5.5 amu^½ Å in mass-weighted distance, and give 0.34 eV to phonons, so the emission peaks at 0.51 eV. Of that relaxation, 0.08 eV is the correction for the cell's size, mostly for the ions' polarisation beyond it. The motion and its forces are only those within the cell. By the forces that set off that motion, the phonons' mean energy is 25 meV, and so the Huang–Rhys factor is 13. That makes the band 0.22 eV wide at half its height in the cold, and 0.32 eV at 300 K. The two states' parabolas cross 0.20 eV up, which is the classical barrier to capture without light. Any error in HSE06's gap passes into these energies. This capture is at the level (+3/+2), 0.23 eV above the valence-band top and 0.85 eV below the conduction-band bottom. That isn't among the levels above, since the state at a charge of +2 misses being stable by 0.17 eV where it comes nearest. In that state, one P atom nearby moves 1.5 Å towards the site, and then has 2 P at 2.22 to 2.26 Å and 1 Si at 2.63 Å, while one other P atom moves 1.4 Å towards the site, and 4 atoms have between them formed 3 P–P bonds of 2.22 to 2.26 Å.", "The closed shell at a charge of +2 came out unstable beside a stable open one, from whose structure it wasn't started. So a lower form or spin of it may have been missed, and its energy and levels aren't settled. That charge may be the lowest in mid-gap, so the energy there isn't settled. Two or more of the vacancy's holes can bond the anions around it in many ways, and the search began from few of those. In our tests on cations' vacancies a wider one lowered some states by over 1 eV, and changed the stable charges of 25 of 38, mostly by adding a positive one low in the gap. So at the charges that hold that many holes the energy may be too high, and a stable charge or a level may be missing or wrong. A separate search, for the crystal's doping limits, found this defect lower, with a formation energy at the valence-band top of 0.37 eV at a charge of +2, though perhaps on another site. So a stable charge or a level may be missing or wrong here.", "These numbers aren't settled, and are only for information. The charges that came out stable are +3, +1 and 0. With the Fermi level at the valence-band top, the formation energy came out at 2.11 eV at a charge of +2. Counted from the valence-band top, the runs put the level (+3/+1) at 0.06 eV. In mid-gap the formation energy came out at 2.22 eV.", "The level (+1/0) lies inside r²SCAN's own valence band, and would leave the gap if it moved with that edge to HSE06's. Only the nearest neighbours are listed, so longer bonds may be left out.", "The remaining notes are on the crystal's structure and ground state.", "At its size, the gap in r²SCAN is typically 20 to 40% too narrow, by our tests, and can be under half the real one."]}, "run_times": {"this_property": ["Our DFT code, r²SCAN single point (26 atoms, 18 k-points): 10 s on 4 vCPUs (Intel Xeon 6975P-C).", "Our DFT code, HSE06 single point with band energies (26 atoms, 24 k-points, bands at 1 k-point): 2.7 min on 32 vCPUs (Intel Xeon).", "Our DFT code, r²SCAN single point with band energies (26 atoms, 32 k-points, bands at 4 k-points): 23 s on 4 vCPUs (Intel Xeon Platinum 8488C).", "Our DFT code, r²SCAN DFPT Γ-point phonons, permittivity and Born charges with their ground state (26 atoms, 60 k-points, further k-points of its own for the field's response): 5.7 min on 16 vCPUs (AMD EPYC).", "Our DFT code, r²SCAN DFPT Γ-point phonons with their ground state (26 atoms, 224 k-points): 13 s on one H100 GPU.", "pydefect, finite-size charge corrections, 26 runs: 2 to 4 s each on 4 vCPUs, summing to 73 s.", "Its runs, timed or not, include those on the perfect crystal, and any on an element, but not those behind its hull of competing phases."]}}